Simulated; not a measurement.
{"formula": "LiInTe2", "space_group": "I-42d", "property": "relaxed structure and ground state", "method": {"name": "r²SCANh", "program": "dft", "in_general": "The crystal is relaxed with density functional theory in a plane-wave PAW code, using r²SCANh, a hybrid of r²SCAN with a tenth of exact exchange, with spin. DFT starts from a learned potential's guess (PET-MAD or PET-OMat) where that lies near the starting structure, and from the starting structure too where the guess goes far. A few collinear magnetic orders are tried wherever a moment survives, and the relaxation keeps the starting symmetry unless such an order lowers it. All this is at 0 K, for perfectly ordered crystals, without zero-point energy, spin–orbit coupling, a Hubbard U or long-range dispersion forces. Here r²SCAN relaxes each crystal first and searches its magnetic orders. r²SCANh then relaxes it again on a coarser k-mesh, and its energy is corrected to the usual mesh by the change that r²SCAN shows between the two. That leaves an error of about 2 meV per atom in an insulator, and up to 20 in a metal. Where both functionals give a crystal no moments and a gap of over 0.15 eV, and r²SCAN shows that the coarser mesh displaces its structure, that is corrected in the same way.", "caveats": ["Spin–orbit coupling, which is left out, may narrow this gap. In our tests on 257 tellurides, pooled over methods from PBE and r²SCAN to hybrids and G₀W₀, it took 0.2 eV off the gap in the median, and up to 0.6."]}, "values": {"volume_Å3_per_atom": 33.1, "density_g_per_cm3": 4.73, "formation_energy_eV_per_atom": -0.826, "band_gap_eV": 2.44, "least_direct_gap_eV": 2.44, "magnetic_order": "none"}, "structure": {"cell": {"a": 6.471, "c": 12.647}, "sites": [["Li", "4a", 0, 0, 0], ["In", "4b", 0, 0, 0.5], ["Te", "8d", 0.2452, 0.25, 0.125]], "relaxed_in": "r²SCANh", "starting_structure": "a calculated one from the Materials Project", "before_relaxation": {"space_group": "I-42d", "cell": {"a": 6.487, "c": 12.648}, "sites": [["Li", "4a", 0, 0, 0], ["In", "4b", 0, 0, 0.5], ["Te", "8d", 0.2435, 0.25, 0.125]]}}, "notes_on_the_results": {"notes": ["Relaxed LiInTe₂: space group I-42d, 8 atoms in the primitive cell, 33.10 Å³ per atom, 4.73 g/cm³", "Neighbours: Li has 4 Te at 2.76 Å [LiTe₄ tetrahedron]. In has 4 Te at 2.80 Å [InTe₄ tetrahedron]. Te has 2 Li at 2.76 Å and 2 In at 2.80 Å.", "Formation energy: −0.826 eV per atom, from bcc Li (space group Im-3m), tetragonal In (space group I4/mmm) and trigonal Te (space group P3_121).", "Magnetism: no moments.", "r²SCAN had relaxed the crystal to 33.40 Å³ per atom.", "Band gap (r²SCANh): 2.44 eV, direct, at Γ. Spin–orbit coupling, which is left out, may narrow this gap. In our tests on 257 tellurides, pooled over methods from PBE and r²SCAN to hybrids and G₀W₀, it took 0.2 eV off the gap in the median, and up to 0.6. On this structure r²SCAN's gap is 1.95 eV, and direct."]}, "run_times": {"this_calculation": ["r²SCAN single point, 6 runs (8 atoms): from 4 s (16 k-points) to 11 s (32 k-points, spin-polarised) on 4 vCPUs, summing to 48 s.", "r²SCAN relaxation, 3 runs (8 atoms, 5 steps): from 8 s (16 k-points) to 21 s (147 k-points) on 4 vCPUs (AMD EPYC), summing to 44 s.", "r²SCANh relaxation (8 atoms, 16 k-points, 4 steps): 26 s on 16 vCPUs (AMD EPYC).", "r²SCANh single point (8 atoms, 16 k-points): 12 s on 16 vCPUs (AMD EPYC).", "r²SCAN single point with band energies, 2 runs (8 atoms, 32 k-points): 5 s (bands at 3 k-points) and 10 s (bands at 39 k-points) on 4 vCPUs (AMD EPYC).", "r²SCANh single point with band energies (8 atoms, 32 k-points, bands at 1 k-point): 14 s on 16 vCPUs (AMD EPYC).", "Together these used 21 vCPU-minutes."]}}